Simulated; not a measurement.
{"formula": "Ag3TaTe2Se2", "space_group": "Cmm2", "property": "surface energy and band edges", "of": {"face": "(0 0 1)", "terminations": ["2 Se, with Ag2Ta at 1.45 Å beneath it as cut", "Ag, with 2 Te at 1.55 Å beneath it as cut"]}, "method": {"name": "r²SCAN+rVV10 on a slab", "program": "dft"}, "notes": ["The cut breaks 5.1 Ag–Se (2.63 Å) bonds per nm², besides 2.6 Ag–Ta (3.14 Å) contacts, for the two new faces together.", "The slab's two sides differ, so its energy and stress are their means, and any pair of numbers is in the order of the terminations.", "The slab is bare and stoichiometric. A learned potential (PET-OMat) chose its cut.", "The values leave out spin–orbit coupling.", "The remaining notes are on the crystal's structure and ground state.", "r²SCAN+rVV10 puts Cu's and Ag's filled d levels too high, so such a compound's gap is typically 0.6 to 1.1 eV too narrow, and can close."], "caution": "Some of these results are doubtful; see the notes after them.", "values": {"mean_surface_energy_J_per_m2": null, "ionisation_energy_eV": null, "electron_affinity_eV": null}, "structure": {"cell": {"a": 8.58, "b": 9.116, "c": 6.233}, "sites": [["Ag", "2a", 0, 0, 0], ["Ag", "4c", 0.25, 0.25, 0.4907], ["Ta", "2a", 0, 0, 0.4968], ["Te", "4d", 0.26, 0, 0.2484], ["Se", "4e", 0, 0.2191, 0.7258]], "relaxed_in": "r²SCAN+rVV10", "starting_structure": "a calculated one, made by putting other elements into a structure from the Materials Project or the Crystallography Open Database and relaxing it with the learned potential PET-OMat", "slab": {"atoms": 32, "thickness_A": 24.9, "surface_cell": {"a": 6.26, "b": 6.26, "gamma": 93.5}}}, "ground_state": {"method": "r²SCAN+rVV10", "program": "dft", "energy_above_hull_meV_per_atom": 73, "magnetic_order": "none"}, "notes_on_the_results": {"notes": ["As cut, the slab has an electric field inside, from a polar cut or from charge that passes between its sides, and it wasn't relaxed. Another termination of this face needn't have one. Such a field tilts a slab's levels, and makes its energy depend on its thickness. So its figures are unreliable, and none is given as a value."], "on_the_method": {"known_error": "None applies, since it gives no value."}}, "run_times": {"this_property": ["The learned potential PET-OMat, first guess at the structure, which DFT may not use (8 atoms): 11 s on 4 vCPUs (AMD EPYC).", "The learned potential PET-OMat, screening and relaxations of candidate slabs, 3 runs (at most 128 atoms): from 42 s (1 face) to 3.9 min (12 faces) on 16 vCPUs (AMD EPYC), summing to 6.1 min.", "r²SCAN+rVV10 single point, 12 runs: from 22 s (24 atoms, 12 k-points, cell with vacuum) to 1.8 min (32 atoms, 81 k-points, cell with vacuum) on 16 vCPUs (Intel Xeon), summing to 9.4 min.", "r²SCAN+rVV10 single point, 5 runs: from 17 s (8 atoms, 4×4×4 k-mesh) to 41 s (24 atoms, 4 k-points, cell with vacuum) on 4 vCPUs (Intel Xeon), summing to 2.4 min.", "r²SCAN+rVV10 relaxation in a fixed cell, 6 runs (cell with vacuum): from 29 s (48 atoms, 4 k-points, 5 steps) to 73 s (40 atoms, 6 k-points, 7 steps) on 16 vCPUs, summing to 4.8 min.", "r²SCAN+rVV10 single point with band energies, 3 runs (cell with vacuum): from 1.7 min (40 atoms, 12 k-points, bands at 17 k-points) to 5.0 min (48 atoms, 9 k-points, bands at 13 k-points) on 16 vCPUs (Intel Xeon), summing to 9.0 min.", "r²SCAN+rVV10 single point with band energies, 2 runs (8 atoms, bands at 1 k-point): 12 s (32 k-points) and 22 s (105 k-points) on 4 vCPUs (Intel Xeon).", "HSE06 single point with band energies (8 atoms, 105 k-points, bands at 6 k-points): 46 s on 16 vCPUs (Intel Xeon).", "HSE06 single point, 3 runs (4 k-points, cell with vacuum): from 68 s (24 atoms) to 2.2 min (48 atoms) on 16 vCPUs, summing to 5.2 min.", "Together these used 9.7 vCPU-hours.", "These runs were for 4 cuts of its faces together."]}}